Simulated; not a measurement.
{"subject": "A step of wet etching: the W–N bond of WO₂(OH)–NHWO₂OH, attacked in water by H₂O₂, keeping its O–O bond, with 3 further water molecules", "context": "The cluster is a free molecule that stands for one site of the oxidised surface of a nitride of W, with no lattice to hold it. A metal starts with at most four neighbours here, fewer than it has in many solids, and so may react far more easily than its film. Its levels include its uptake of water, which is taken to be fast, so they aren't like for like with a nonmetal's. It can take up only the case's own few waters, which it shares with any second metal, so it may still have too few. The etchant is met in peroxide baths. Clusters and etchants are crossed systematically, so this needn't be a workable etch, and one step's rate isn't a film's etch rate.", "cluster_smiles": "[O]=[W](=[O])([OH])[NH:2][W:1](=[O])(=[O])[OH]", "etchant_smiles": "[OH:3]O", "numbered_atoms": "1 is the centre, 2 leaves it, and 3 or an atom like it attacks. Protons on N, O, S and halogens are free to move, so the names are of the starting forms.", "total_charge": 0, "method": {"search": "A learned potential (OrbMol-v2), with a correction for the solvent that we fitted to DFT, searched at random for the complexes, intermediates and saddles, with protons passing directly or by way of the other molecules. It kept only paths on which the named etchant breaks the named bond, though a water may bind the centre too, and which leave the cluster's other bonds whole. So an attack by another of the molecules, on another bond or on a capping group may be faster. It also left out structures with a further bridge to a metal, which can be much lower. Most of that search ran on a quicker network that we taught to copy the potential, which then refined the lowest. A second search tried more of the waters on each metal, and other ways of sharing them and their protons, at the minima and saddles of the likelier paths, and a third did so again at those that then seemed to decide the barrier. DFT converged those that seemed clearly lower, and ωB97M-V chose among them. B3LYP-D4 binds each of a metal's ligands about 10 kJ/mol more weakly than ωB97M-V. That, and its liking for H₃O⁺, were then allowed for in choosing those forms, the paths and the side wells. All structures are closed shells, so no path by way of radicals, or of the solid's own electrons and holes, was searched.", "structures_and_vibrations": "B3LYP-D4 in PySCF, in a C-PCM continuum of water with SMD's radii (but at least 2 Å for metals), then converged the lowest candidates, followed each saddle downhill to both its ends by relaxations in short steps, and gave the vibrations, by differences of its forces. Its basis is def2-SVP on H to F, and def2-TZVP on heavier atoms without the main groups' f functions, with diffuse functions on N, chalcogens and halogens. Every structure, vibration and energy here is from DFT or beyond. ", "energies": "Final energies are single points by PySCF, in the def2-TZVPD basis with density fitting, in SMD's continuum of water at 25 °C, with SMD18's radii for Br and I and at least 2 Å for each metal. Elements past Kr have def2's scalar-relativistic core potentials, and there is no other relativity, no spin–orbit coupling and no counterpoise correction. The second continuum is C-PCM, with 1.2 times the van der Waals radii (1.32 Å for H, and at least 2.4 Å for metals) and no surface tensions. The values in a vacuum are on the same structures. There most ions with two or more negative charges don't bind their last electrons, which only the basis holds in. CCSD(T) is a composite estimate of its basis limit in a vacuum, with ωB97M-V's solvation energy added: Hartree–Fock in quadruple zeta, MP2's correlation extrapolated from triple and quadruple zeta (both by PySCF), and Psi4's DLPNO-CCSD(T) less its local MP2 in triple zeta, with its normal cut-offs, but for a tight one on pairs and looser ones on triples. The bases are jun-cc-pV(n+d)Z for H, B to F and Al to Cl, cc-pwCVnZ for the d block, and aug-cc-pwCVnZ less its highest diffuse shell for the heavier p block, with core potentials from Cu on. The d block's outer cores and the heavier p block's d shells are correlated, and other cores are frozen. On 14 small reactions of ours, the local approximation was 0.014 eV (0.6% of their mean size) from canonical CCSD(T) on average, and at most 0.04 eV (3%), and bound every complex a little too weakly.", "charges_and_bond_orders": "Charges, Wiberg's bond orders (both in intrinsic atomic orbitals) and frontier levels are ωB97M-V's in SMD. Atoms are numbered by their lines in that point's own structure, and angles are in degrees.", "free_energies": "A free energy adds to each method's energy the zero-point and thermal terms of a rigid rotor and harmonic oscillator, with Grimme's free-rotor entropy for soft modes, at 1 mol/L. Each state is the lowest arrangement that was found for it, with no symmetry number or entropy of conformers, so values are for one bond. Changes of conformer and of hydrogen bonds, the moves of protons away from an intermediate's centre or within the reactants' and products' complexes, and a metal's uptake of water are all taken to be fast.", "barriers_and_rates": "The barrier is the largest rise in free energy along the path, from the separate reactants, their complex, or any intermediate that is reached before that rise's top. B3LYP-D4, with estimated thermal terms, judges which minima off the path are so reached. But where such a minimum seemed deep enough to raise the barrier, and its way in lay within about 30 kJ/mol of that top, ωB97M-V at 25 °C settles it for all methods. Every method's barrier is along the path that is lowest by ωB97M-V, which needn't be its own lowest. Rates are Eyring's, with no tunnelling or recrossing. The continuum is that of pure water at 25 °C at every temperature, which is a rough stand-in for a hot or concentrated bath, and its own entropy is counted in the energy. Bringing molecules together costs a gas's entropy here, so a barrier from the separate reactants probably grows too fast with temperature, by roughly 15 kJ/mol in 100 K, and these rates give no reliable activation energy."}, "known_errors": "These calculations missed their check against measurements, in every method. On 31 measured rates of molecules in water, ωB97M-V's barriers are 13 kJ/mol (17%) off on average, which is over a hundredfold in rate. It orders 49 of 53 clearly different pairs of molecules' rates rightly, but its differences are about as far off as the measured ones are large. Against 19 etch rates of Si, Ge and their compounds, each taken as one site's barrier, it's 27 kJ/mol (30%) off, and orders only 16 of 21 clear pairs rightly, so it doesn't predict selectivities. Its 22 activation energies are 30 kJ/mol (51%) too low on average. No molecule tested an oxidation, fluoride's attack on Si, or any bond of Si or Ge but Si–O, and nothing tested HfO₂, ZrO₂, a low-k film or any III–V compound but AlN. For metals, ωB97M-V's barriers are 15 kJ/mol (29%) too low on average for eight exchanges on dissolved Al and Ga. Against nine etch rates of metals' oxides they are 44 (54%) too low, and order only 8 of 14 clear pairs rightly. In our own tests, three new searches in place of the one, with an earlier and less thorough way of following them up, moved 102 barriers by 4 kJ/mol (6%) on average, 13 of them by over 10, and by at most 26. Converging and vibrating the structures again in a triple-zeta basis on every atom moved 21 smaller cases' barriers by 1.2 kJ/mol (1.4%) on average, and by at most 4. The forces leave out the grid's response. Adding it, on a finer grid, moved 34 structures' free energies by 0.3 kJ/mol on average (0.4% of a typical barrier), and by at most 3.", "separate_reactants": {"about": "The zero of every level is the cluster alone at 1 mol/L, and the etchant together with its waters at 1 mol/L, each in the continuum. Its metal has taken up no more water there, so the other levels include any that it then binds.", "cluster": {"centre": "W6", "centre's_charge": 2.09, "centre's_neighbours": [{"atoms": "W6–N5", "group": "NH(W), which leaves", "length_ang": 1.965, "bond_order": 0.86, "charge": -1.01, "hydrogen_bonds_accepted": 0}, {"atoms": "W6–O7", "group": "O", "length_ang": 1.73, "bond_order": 1.67, "charge": -0.71, "hydrogen_bonds_accepted": 0, "angle_from_the_leaving_atom": 108}, {"atoms": "W6–O8", "group": "OH", "length_ang": 1.885, "bond_order": 0.89, "charge": -0.78, "hydrogen_bonds_accepted": 0, "angle_from_the_leaving_atom": 112}, {"atoms": "W6–O9", "group": "O", "length_ang": 1.725, "bond_order": 1.7, "charge": -0.7, "hydrogen_bonds_accepted": 0, "angle_from_the_leaving_atom": 108}], "highest_filled_eV": -10.733, "lowest_empty_eV": -0.063}, "etchant_with_its_waters": {"molecules": "H₂O₂ + 3 H₂O", "highest_filled_eV": -10.452}}, "mechanism": "binding first: the metal takes a new group, beside its waters or in place of one, and the bond breaks afterwards", "lowest_path_found": [{"point": "the reactants' complex", "molecules": "W₂H₉NO₉ + H₂O₂", "free_energy_at_25_C_kJ_per_mol": {"ωB97M-V": -35.6, "PBE0-D3(BJ)": -25.1, "r²SCAN-D4": -41.1, "LC-ωPBE-D3(BJ)": -44.1, "ωB97M-V in C-PCM": -51.7}, "energy_without_thermal_terms_by_ωB97M-V_kJ_per_mol": -125.7, "centre": "W6", "centre's_charge": 2.04, "centre's_neighbours": [{"atoms": "W6–N5", "group": "NH₂(W), which leaves", "length_ang": 2.206, "bond_order": 0.47, "charge": -0.96, "hydrogen_bonds_accepted": 0}, {"atoms": "W6–O7", "group": "O", "length_ang": 1.741, "bond_order": 1.63, "charge": -0.68, "hydrogen_bonds_accepted": 1, "angle_from_the_leaving_atom": 94}, {"atoms": "W6–O8", "group": "OH", "length_ang": 1.919, "bond_order": 0.82, "charge": -0.8, "hydrogen_bonds_accepted": 0, "angle_from_the_leaving_atom": 156}, {"atoms": "W6–O9", "group": "O", "length_ang": 1.727, "bond_order": 1.73, "charge": -0.67, "hydrogen_bonds_accepted": 0, "angle_from_the_leaving_atom": 91}, {"atoms": "W6–O12", "group": "OH₂", "length_ang": 2.235, "bond_order": 0.29, "charge": -0.73, "hydrogen_bonds_accepted": 0, "angle_from_the_leaving_atom": 79}, {"atoms": "W6–O14", "group": "OH₂", "length_ang": 2.285, "bond_order": 0.25, "charge": -0.74, "hydrogen_bonds_accepted": 0, "angle_from_the_leaving_atom": 82}]}, {"point": "saddle 1", "what": "Between the two ends of its descents, W6–O11 forms.", "unstable_mode_per_cm": "73i", "that_mode_mostly_changes": ["W6–O11"], "free_energy_at_25_C_kJ_per_mol": {"ωB97M-V": -34.1, "PBE0-D3(BJ)": -16.3, "r²SCAN-D4": -36.4, "LC-ωPBE-D3(BJ)": -40.3, "ωB97M-V in C-PCM": -60.0}, "energy_without_thermal_terms_by_ωB97M-V_kJ_per_mol": -117.5, "centre": "W6", "centre's_charge": 2.07, "centre's_neighbours": [{"atoms": "W6–N5", "group": "NH₂(W), which leaves", "length_ang": 2.225, "bond_order": 0.43, "charge": -0.93, "hydrogen_bonds_accepted": 0}, {"atoms": "W6–O7", "group": "OH", "length_ang": 2.034, "bond_order": 0.53, "charge": -0.84, "hydrogen_bonds_accepted": 2, "angle_from_the_leaving_atom": 77}, {"atoms": "W6–O8", "group": "OH", "length_ang": 1.925, "bond_order": 0.81, "charge": -0.81, "hydrogen_bonds_accepted": 0, "angle_from_the_leaving_atom": 163}, {"atoms": "W6–O9", "group": "O", "length_ang": 1.73, "bond_order": 1.69, "charge": -0.71, "hydrogen_bonds_accepted": 0, "angle_from_the_leaving_atom": 91}, {"atoms": "W6–O11", "group": "OH(O)", "length_ang": 3.024, "bond_order": 0.05, "charge": -0.43, "hydrogen_bonds_accepted": 0, "angle_from_the_leaving_atom": 95}, {"atoms": "W6–O12", "group": "O", "length_ang": 1.738, "bond_order": 1.66, "charge": -0.72, "hydrogen_bonds_accepted": 0, "angle_from_the_leaving_atom": 88}]}, {"point": "intermediate 1", "what": "an intermediate with the bond whole, and a new group other than water on the metal", "molecules": "W₂H₁₁NO₁₁", "free_energy_at_25_C_kJ_per_mol": {"ωB97M-V": -42.5, "PBE0-D3(BJ)": -23.3, "r²SCAN-D4": -47.7, "LC-ωPBE-D3(BJ)": -48.0, "ωB97M-V in C-PCM": -72.5}, "energy_without_thermal_terms_by_ωB97M-V_kJ_per_mol": -125.3, "centre": "W6", "centre's_charge": 2.04, "centre's_neighbours": [{"atoms": "W6–N5", "group": "NH₂(W), which leaves", "length_ang": 2.401, "bond_order": 0.26, "charge": -0.96, "hydrogen_bonds_accepted": 0}, {"atoms": "W6–O7", "group": "O", "length_ang": 1.732, "bond_order": 1.67, "charge": -0.71, "hydrogen_bonds_accepted": 0, "angle_from_the_leaving_atom": 86}, {"atoms": "W6–O8", "group": "OH", "length_ang": 1.923, "bond_order": 0.81, "charge": -0.81, "hydrogen_bonds_accepted": 0, "angle_from_the_leaving_atom": 81}, {"atoms": "W6–O9", "group": "OH", "length_ang": 1.988, "bond_order": 0.62, "charge": -0.82, "hydrogen_bonds_accepted": 2, "angle_from_the_leaving_atom": 77}, {"atoms": "W6–O10", "group": "OH(O)", "length_ang": 2.451, "bond_order": 0.17, "charge": -0.4, "hydrogen_bonds_accepted": 0, "angle_from_the_leaving_atom": 87}, {"atoms": "W6–O12", "group": "O", "length_ang": 1.74, "bond_order": 1.66, "charge": -0.71, "hydrogen_bonds_accepted": 0, "angle_from_the_leaving_atom": 170}]}, {"point": "saddle 2", "what": "Between the two ends of its descents, W6–N5 breaks.", "unstable_mode_per_cm": "70i", "that_mode_mostly_changes": ["N5–W6"], "free_energy_at_25_C_kJ_per_mol": {"ωB97M-V": -15.3, "PBE0-D3(BJ)": -6.5, "r²SCAN-D4": -27.1, "LC-ωPBE-D3(BJ)": -16.6, "ωB97M-V in C-PCM": -37.5}, "energy_without_thermal_terms_by_ωB97M-V_kJ_per_mol": -89.9, "centre": "W6", "centre's_charge": 2.08, "centre's_neighbours": [{"atoms": "W6–N5", "group": "NH₂(W), which leaves", "length_ang": 3.21, "bond_order": 0.04, "charge": -0.92, "hydrogen_bonds_accepted": 0}, {"atoms": "W6–O7", "group": "O", "length_ang": 1.743, "bond_order": 1.59, "charge": -0.72, "hydrogen_bonds_accepted": 1, "angle_from_the_leaving_atom": 72}, {"atoms": "W6–O8", "group": "OH", "length_ang": 1.921, "bond_order": 0.79, "charge": -0.82, "hydrogen_bonds_accepted": 0, "angle_from_the_leaving_atom": 66}, {"atoms": "W6–O9", "group": "O", "length_ang": 1.725, "bond_order": 1.71, "charge": -0.69, "hydrogen_bonds_accepted": 0, "angle_from_the_leaving_atom": 171}, {"atoms": "W6–O10", "group": "OH(O)", "length_ang": 2.364, "bond_order": 0.22, "charge": -0.4, "hydrogen_bonds_accepted": 0, "angle_from_the_leaving_atom": 85}, {"atoms": "W6–O12", "group": "OH", "length_ang": 1.915, "bond_order": 0.8, "charge": -0.81, "hydrogen_bonds_accepted": 1, "angle_from_the_leaving_atom": 87}]}, {"point": "the products' complex", "molecules": "WH₈NO₅⁺ + WHO₅⁻ + H₂O", "free_energy_at_25_C_kJ_per_mol": {"ωB97M-V": -118.9, "PBE0-D3(BJ)": -112.9, "r²SCAN-D4": -137.4, "LC-ωPBE-D3(BJ)": -125.4, "ωB97M-V in C-PCM": -139.1}, "energy_without_thermal_terms_by_ωB97M-V_kJ_per_mol": -202.1, "centre": "W6", "centre's_charge": 2.11, "centre's_neighbours": [{"atoms": "W6–N5", "group": "NH₃(W), which leaves", "length_ang": 5.856, "bond_order": 0, "charge": -0.77, "hydrogen_bonds_accepted": 0}, {"atoms": "W6–O7", "group": "O", "length_ang": 1.737, "bond_order": 1.63, "charge": -0.74, "hydrogen_bonds_accepted": 0}, {"atoms": "W6–O8", "group": "O", "length_ang": 1.75, "bond_order": 1.54, "charge": -0.74, "hydrogen_bonds_accepted": 1}, {"atoms": "W6–O9", "group": "OH", "length_ang": 1.929, "bond_order": 0.76, "charge": -0.81, "hydrogen_bonds_accepted": 1}, {"atoms": "W6–O10", "group": "O(O)", "length_ang": 2.008, "bond_order": 0.55, "charge": -0.5, "hydrogen_bonds_accepted": 1}, {"atoms": "W6–O11", "group": "O(O)", "length_ang": 1.964, "bond_order": 0.65, "charge": -0.46, "hydrogen_bonds_accepted": 1}]}], "barrier": {"at_25_C_kJ_per_mol": {"ωB97M-V": 31.2, "PBE0-D3(BJ)": 25.7, "r²SCAN-D4": 26.9, "LC-ωPBE-D3(BJ)": 35.0, "ωB97M-V in C-PCM": 35.1}, "range_over_the_methods_kJ_per_mol": 9.4, "that_range_as_percent_of_ωB97M-V's_barrier": 30, "by_ωB97M-V_it_runs": "from intermediate 2, a side well that is reached more easily than that top, to saddle 2", "its_parts_by_ωB97M-V_kJ_per_mol": {"energy_in_a_vacuum": -60.3, "the_continuum": 97.6, "zero_point_energy": -7.3, "thermal_enthalpy": -1.7, "minus_T_times_entropy": 2.9}, "the_same_rise_by_the_structures'_B3LYP-D4_kJ_per_mol": 26.7}, "rates": [{"celsius": 25, "barrier_by_ωB97M-V_kJ_per_mol": 31.2, "log10_of_the_rate_per_second_with_1_mol_per_L_of_etchant": {"ωB97M-V": 7.3, "PBE0-D3(BJ)": 8.3, "r²SCAN-D4": 8.1, "LC-ωPBE-D3(BJ)": 6.7, "ωB97M-V in C-PCM": 6.7}}, {"celsius": 80, "barrier_by_ωB97M-V_kJ_per_mol": 31.9, "log10_of_the_rate_per_second_with_1_mol_per_L_of_etchant": {"ωB97M-V": 8.2, "PBE0-D3(BJ)": 9.0, "r²SCAN-D4": 8.8, "LC-ωPBE-D3(BJ)": 7.6, "ωB97M-V in C-PCM": 7.6}}], "other_minima": [{"point": "intermediate 2", "what": "an intermediate with the bond whole, and a new group other than water on the metal", "molecules": "W₂H₉NO₁₀ + H₂O", "free_energy_at_25_C_kJ_per_mol": {"ωB97M-V": -46.5, "PBE0-D3(BJ)": -32.2, "r²SCAN-D4": -54.0, "LC-ωPBE-D3(BJ)": -51.6, "ωB97M-V in C-PCM": -69.3}, "energy_without_thermal_terms_by_ωB97M-V_kJ_per_mol": -127.2, "centre": "W6", "centre's_charge": 2.06, "centre's_neighbours": [{"atoms": "W6–N5", "group": "NH₂(W), which leaves", "length_ang": 2.213, "bond_order": 0.44, "charge": -0.94, "hydrogen_bonds_accepted": 0}, {"atoms": "W6–O7", "group": "O", "length_ang": 1.74, "bond_order": 1.62, "charge": -0.75, "hydrogen_bonds_accepted": 0, "angle_from_the_leaving_atom": 130}, {"atoms": "W6–O8", "group": "O", "length_ang": 1.732, "bond_order": 1.67, "charge": -0.71, "hydrogen_bonds_accepted": 0, "angle_from_the_leaving_atom": 120}, {"atoms": "W6–O9", "group": "OH", "length_ang": 1.921, "bond_order": 0.82, "charge": -0.81, "hydrogen_bonds_accepted": 0, "angle_from_the_leaving_atom": 80}, {"atoms": "W6–O11", "group": "O(O)", "length_ang": 2.033, "bond_order": 0.57, "charge": -0.49, "hydrogen_bonds_accepted": 1, "angle_from_the_leaving_atom": 71}]}], "ways_into_side_wells": [{"from": "intermediate 1", "to": "intermediate 2", "point": "saddle 3", "what": "Between the two ends of its descents, H22 moves from O11 to O13.", "unstable_mode_per_cm": "502i", "that_mode_mostly_changes": ["O11–H22", "O13–H22"], "free_energy_at_25_C_kJ_per_mol": {"ωB97M-V": -30.1, "PBE0-D3(BJ)": -22.3, "r²SCAN-D4": -45.9, "LC-ωPBE-D3(BJ)": -39.6, "ωB97M-V in C-PCM": -55.9}, "energy_without_thermal_terms_by_ωB97M-V_kJ_per_mol": -103.3, "centre": "W6", "centre's_charge": 2.03, "centre's_neighbours": [{"atoms": "W6–N5", "group": "NH₂(W), which leaves", "length_ang": 2.187, "bond_order": 0.49, "charge": -0.95, "hydrogen_bonds_accepted": 0}, {"atoms": "W6–O7", "group": "OH", "length_ang": 1.915, "bond_order": 0.83, "charge": -0.8, "hydrogen_bonds_accepted": 0, "angle_from_the_leaving_atom": 154}, {"atoms": "W6–O8", "group": "O", "length_ang": 1.727, "bond_order": 1.72, "charge": -0.66, "hydrogen_bonds_accepted": 0, "angle_from_the_leaving_atom": 96}, {"atoms": "W6–O9", "group": "O", "length_ang": 1.744, "bond_order": 1.61, "charge": -0.7, "hydrogen_bonds_accepted": 1, "angle_from_the_leaving_atom": 91}, {"atoms": "W6–O11", "group": "O(O)", "length_ang": 2.246, "bond_order": 0.3, "charge": -0.46, "hydrogen_bonds_accepted": 1, "angle_from_the_leaving_atom": 76}, {"atoms": "W6–O12", "group": "OH₂", "length_ang": 2.298, "bond_order": 0.24, "charge": -0.73, "hydrogen_bonds_accepted": 0, "angle_from_the_leaving_atom": 79}], "other_changing_bonds": [{"atoms": "O11–H22", "length_ang": 1.213, "bond_order": 0.4}, {"atoms": "O13–H22", "length_ang": 1.193, "bond_order": 0.43}]}], "net_reaction": {"about": "That bond's reaction with the neutral reagent, between separate molecules in the continuum with no explicit water, each at 1 mol/L but for water, which is pure. The form of [NH2][W](=[O])(=[O])[OH] that is used has NH₃(W) and O(W) in place of the named form's NH₂(W) and OH(W), since none was found that is clearly lower by ωB97M-V. Against eight measured equilibria, ωB97M-V's net reactions are 28 kJ/mol (109%) too favourable for the four in which HF replaces a borate's OH, and 6 (47%) off on average for the rest.", "smiles": "OO + [O]=[W](=[O])([OH])[NH][W](=[O])(=[O])[OH] >> [NH2][W](=[O])(=[O])[OH] + [O]=[W](=[O])([OH])[O]O", "free_energy_at_25_C_kJ_per_mol": {"ωB97M-V": -33.3, "PBE0-D3(BJ)": -30.6, "r²SCAN-D4": -47.6, "LC-ωPBE-D3(BJ)": -29.9, "CCSD(T)": -43.5, "ωB97M-V in C-PCM": -34.5}, "energy_without_thermal_terms_by_ωB97M-V_kJ_per_mol": -38.0}, "other_saddles_or_held_points": {"about": "These are the structures' own B3LYP-D4 energies, with no thermal terms, above the reactants' complex. None is on the paths above.", "list": [{"between": ["the products' complex", "an intermediate with the bond whole, and a new group other than water on the metal"], "is_a_saddle": true, "energy_kJ_per_mol": 17.5, "changing_bonds_ang": ["N–W 3.21"]}, {"between": ["intermediate 2", "an intermediate with the bond whole, and a new group other than water on the metal"], "is_a_saddle": true, "energy_kJ_per_mol": 42.8, "changing_bonds_ang": ["O–H 1.17", "O–H 1.59", "O–H 1.25"]}]}, "starts_in_the_search": 8001, "series": ["MO₂(OH)–NHMO₂OH, in which what changes is the element M", "WO₂(OH)–NHWO₂OH with each etchant"], "structures_ang": {"the separate cluster": ["O 1.040 -1.077 -1.860", "W 0.674 -1.656 -0.275", "O 2.083 -2.374 0.423", "O -0.694 -2.953 -0.305", "N 0.185 -0.097 0.815", "W -0.658 1.573 0.216", "O -1.735 1.180 -1.079", "O 0.614 2.803 -0.432", "O -1.555 2.213 1.544", "H -1.362 -2.948 -1.013", "H 0.420 -0.152 1.815", "H 0.988 3.489 0.150"], "the reactants' complex": ["O -1.160 1.506 -3.383", "W -0.397 0.786 -2.004", "O -0.767 -1.098 -2.459", "O 1.317 0.715 -2.253", "N -1.231 0.019 -0.102", "W -0.251 -1.228 1.431", "O -0.236 0.040 2.625", "O 1.054 -2.444 2.138", "O -1.724 -2.081 1.724", "O 1.274 2.455 1.065", "O 0.539 2.633 2.290", "O 0.171 -2.406 -0.420", "O -0.533 2.399 -0.860", "O 1.620 -0.175 0.650", "H -0.540 3.227 -1.368", "H -2.076 -0.504 -0.355", "H 1.599 0.808 0.812", "H 1.884 -0.288 -0.280", "H -1.564 0.828 0.431", "H 0.965 -3.393 1.951", "H -0.171 -2.029 -1.288", "H 0.245 1.710 2.502", "H 1.101 -2.650 -0.561", "H 0.568 2.527 0.356", "H -1.686 -1.357 -2.641"], "saddle 1": ["O 2.131 2.130 -1.714", "W 0.424 1.526 -1.086", "O 0.505 2.101 0.550", "O -0.721 2.575 -1.853", "N -1.023 -0.047 -0.813", "W -1.779 -0.868 1.111", "O 0.139 -1.545 1.054", "O -1.877 -1.589 2.893", "O -2.900 -1.875 0.262", "O 1.272 0.038 2.938", "O 0.055 0.800 2.843", "O -2.539 0.669 1.395", "O 0.535 0.456 -3.162", "O 1.615 -0.347 -0.684", "H 2.528 -0.175 -0.401", "H -0.729 -0.863 -1.360", "H 2.385 1.945 -2.633", "H 1.074 -0.690 2.296", "H -1.872 0.287 -1.281", "H -1.547 -2.487 3.063", "H -0.295 0.372 -3.661", "H 0.236 1.400 2.075", "H 0.956 -0.420 -3.186", "H 0.248 -2.468 1.336", "H 1.178 -0.927 0.016"], "intermediate 1": ["O -1.617 -0.962 2.530", "W -0.789 -1.269 1.040", "O -1.179 -3.111 0.653", "O 0.883 -1.434 1.510", "N -0.763 0.744 0.427", "W 1.110 2.136 -0.139", "O -0.063 3.353 -0.518", "O 1.272 2.169 1.778", "O 0.971 0.917 -1.703", "O 2.549 0.218 0.369", "O 3.061 -0.474 -0.780", "O 2.627 2.902 -0.514", "O -0.358 -1.304 -1.194", "O -2.909 -1.123 0.036", "H 0.080 -2.113 -1.506", "H -1.269 1.282 1.137", "H -3.485 -0.413 0.366", "H -2.919 -1.047 -0.933", "H -1.322 0.859 -0.423", "H 0.563 1.849 2.355", "H 0.992 1.340 -2.577", "H 2.422 -0.170 -1.469", "H 0.164 -0.524 -1.534", "H 2.008 -0.480 0.843", "H -2.028 -3.345 0.246"], "saddle 2": ["O -2.398 -1.545 0.496", "W -0.749 -2.032 0.283", "O -0.901 -3.918 0.119", "O 0.070 -1.515 1.749", "N -0.399 -0.854 -1.233", "W 1.648 1.402 -0.221", "O 2.583 0.020 -0.727", "O 0.826 1.812 -1.908", "O 2.771 2.678 0.072", "O -0.306 2.631 0.289", "O -0.470 2.899 1.690", "O 1.177 0.871 1.558", "O 1.456 -2.538 -0.472", "O -2.534 1.390 -0.170", "H 2.006 -1.721 -0.520", "H -1.115 -0.233 -1.606", "H -3.276 1.888 0.209", "H -2.597 0.497 0.220", "H 0.382 -0.955 -1.879", "H 0.338 2.643 -2.024", "H 0.788 -0.039 1.695", "H 0.052 2.144 2.069", "H 1.932 -3.144 0.120", "H -1.162 2.120 0.061", "H -0.122 -4.500 0.130"], "the products' complex": ["O -1.437 2.348 1.729", "W -0.557 2.027 0.270", "O -0.273 3.603 -0.406", "O 1.140 1.517 0.925", "N -2.423 1.857 -0.905", "W 1.934 -2.033 -0.481", "O 3.146 -3.060 -1.183", "O 2.665 -0.606 0.219", "O 1.342 -2.963 1.102", "O 0.044 -2.060 -1.159", "O 0.978 -1.320 -2.043", "O -0.242 -1.234 2.632", "O -1.104 -0.127 0.406", "O 0.153 1.226 -1.754", "H 1.686 0.738 0.642", "H -3.015 1.089 -0.573", "H 0.789 -3.756 1.003", "H 0.786 1.821 -2.187", "H -2.228 1.686 -1.896", "H 0.314 -0.612 3.127", "H 0.388 -1.864 2.215", "H -0.816 -0.509 1.293", "H -0.796 -0.790 -0.261", "H -2.976 2.719 -0.847", "H 0.503 0.303 -1.869"], "intermediate 2": ["O 2.235 -0.436 1.121", "W 1.631 0.318 -0.314", "O 2.356 1.892 -0.306", "O 2.597 -0.650 -1.660", "N -0.218 1.083 0.539", "W -0.663 0.561 2.643", "O 0.049 -0.640 3.682", "O -2.093 1.188 3.393", "O 0.527 2.043 2.919", "O -2.226 -1.815 2.182", "O -1.518 -0.820 1.421", "O -1.027 -1.099 -2.961", "O 0.507 0.995 -2.225", "O 0.185 -1.421 -0.542", "H 2.567 -0.331 -2.576", "H -1.006 0.817 -0.059", "H 1.448 2.002 2.613", "H -0.292 -1.463 -1.407", "H -0.167 2.105 0.499", "H -0.783 -1.617 -3.745", "H -1.996 -1.039 -2.978", "H 0.053 1.853 -2.202", "H -0.128 0.340 -2.613", "H -1.524 -2.454 2.413", "H -0.514 -1.412 0.162"], "saddle 3": ["O 1.650 2.061 -1.542", "W 2.186 0.304 -1.140", "O 2.107 -0.455 -2.705", "O 3.850 0.566 -0.738", "N 0.635 0.519 0.415", "W -1.375 -0.224 -0.022", "O -2.915 -1.312 0.314", "O -1.070 -0.595 -1.681", "O -1.993 1.407 -0.030", "O -0.153 -2.502 1.844", "O -0.207 -2.078 0.469", "O -1.412 -0.209 2.275", "O 2.038 -1.540 -0.177", "O -0.789 2.916 -2.040", "H -0.989 0.528 2.746", "H 0.552 1.516 0.632", "H -3.392 -1.213 1.155", "H -0.880 3.868 -1.880", "H 0.979 0.076 1.273", "H 0.722 2.388 -1.758", "H -0.975 -1.037 2.582", "H 0.950 -1.904 0.150", "H 2.504 -2.257 -0.637", "H -0.705 -3.306 1.831", "H -1.320 2.482 -1.336"]}, "run_times": ["search by a learned potential (OrbMol-v2) plus a model of solvation (25 atoms): 653 s on 32 vCPUs (Intel Xeon).", "convergence of saddles, with the descents to their ends, by B3LYP-D4 in C-PCM water, in PySCF, 11 runs (25 atoms): 595 to 2,205 s each on 16 vCPUs (AMD EPYC, Intel Xeon).", "relaxation of the lowest candidates by B3LYP-D4 in C-PCM water, in PySCF, 7 runs (25 atoms): 340 to 861 s each on 16 vCPUs (AMD EPYC, Intel Xeon).", "search by a learned potential (OrbMol-v2) plus a model of solvation, 7 runs (8 to 25 atoms): 17 to 1,220 s each on 16 vCPUs (AMD EPYC, Intel Xeon).", "vibrations by B3LYP-D4 in C-PCM water, in PySCF, 9 runs (25 atoms): 665 to 1,299 s each on 32 vCPUs (AMD EPYC, Intel Xeon).", "def2-TZVPD single points in PySCF, in four functionals in SMD water, and in ωB97M-V also in C-PCM and a vacuum, 15 runs (25 atoms): 779 to 1,270 s each on 8 vCPUs (AMD EPYC, Intel Xeon).", "relaxation of the lowest candidates by B3LYP-D4 in C-PCM water, in PySCF (12 atoms): 436 s on 8 vCPUs (Intel Xeon).", "vibrations by B3LYP-D4 in C-PCM water, in PySCF (12 atoms): 219 s on 16 vCPUs (AMD EPYC).", "relaxation of the lowest candidates by B3LYP-D4 in C-PCM water, in PySCF, 5 runs (4 to 13 atoms): 19 to 207 s each on 4 vCPUs (AMD EPYC, Intel Xeon).", "vibrations by B3LYP-D4 in C-PCM water, in PySCF, 5 runs (4 to 13 atoms): 13 to 184 s each on 4 vCPUs (AMD EPYC, Intel Xeon).", "search by a learned potential (OrbMol-v2) plus a model of solvation, 3 runs (4 to 8 atoms): 38 to 216 s each on 4 vCPUs (AMD EPYC, Intel Xeon).", "def2-TZVPD single points in PySCF, in four functionals in SMD water, and in ωB97M-V also in C-PCM and a vacuum, 6 runs (4 to 13 atoms): 22 to 592 s each on 4 vCPUs (AMD EPYC, Intel Xeon)."]}